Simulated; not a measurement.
{"formula": "Sc3IrCu2", "space_group": "P-3m1", "property": "electric field gradients and quadrupole couplings", "method": {"name": "r²SCAN", "program": "dft", "known_error": "In our tests on 74 crystals, 83 quadrupole couplings of various elements lay typically 10% from the measured ones, and within 25% four times in five, though small ones can be far off."}, "notes": ["Spin–orbit coupling is left out, which can move the gradients at and beside Ir. In our tests it moved some heavy elements' by next to nothing, and Bi's in Bi₂Se₃ by over half."], "caution": "Some of these results are doubtful; see the notes after them.", "structure": {"cell": {"a": 4.561, "c": 11.196}, "sites": [["Sc", "2c", 0, 0, 0.2476], ["Sc", "2d", "1/3", "2/3", 0.0833], ["Sc", "2d", "1/3", "2/3", 0.586], ["Ir", "2d", "1/3", "2/3", 0.8338], ["Cu", "1a", 0, 0, 0], ["Cu", "1b", 0, 0, 0.5], ["Cu", "2d", "1/3", "2/3", 0.3335]], "relaxed_in": "r²SCAN", "starting_structure": "a calculated one from the Alexandria database"}, "values": {"sites": null}, "ground_state": {"method": "r²SCAN", "program": "dft", "energy_above_hull_meV_per_atom": 0, "magnetic_order": "none"}, "notes_on_the_results": {"notes": ["The gradients are for atoms at rest. Vzz is the tensor's principal value of largest size, in 10²¹ V/m², and η its asymmetry. C_Q is the size of eQVzz/h, for ¹⁹¹Ir, which has spin 3/2 and Q = +816 mb (Stone, IAEA, INDC(NDS)-0833, 2021). A site's number counts its element's sites in the structure's order. None is given as a value, since a gradient at Ir didn't settle.", "The gradient at Ir didn't settle, since its Vzz of about −0.40 changes by 0.17 on a coarser mesh of k-points.", "Vzz at other sites: Sc1 +1.21, Sc2 +0.25, Sc3 −1.60, Cu1 +0.03, Cu2 under 0.005 in size, Cu3 −0.55.", "At another element's site that isn't called unsure, a coarser mesh of k-points may change the gradient by up to a quarter, or by 0.04 × 10²¹ V/m² where it is small."]}, "run_times": {"this_property": ["r²SCAN single point with electric field gradients (12 atoms, 1,125 k-points, 800 eV cutoff): 53 s on 16 vCPUs (AMD EPYC).", "r²SCAN single point with electric field gradients (12 atoms, 605 k-points, 800 eV cutoff): 2.5 min on 4 vCPUs (AMD EPYC).", "Together these used 24 vCPU-minutes."]}}